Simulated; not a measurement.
{"formula": "La3EuHf4O14", "space_group": "R-3m", "property": "band gap", "method": {"name": "HSE06, without phonons or spin–orbit coupling", "program": "dft", "known_error": "We have no test on trivalent europium, whose empty 4f level may set the gap, and in our tests on three chalcogenides of divalent europium, whose gaps start from 4f levels, HSE06 was 1 to 1.5 eV narrower than the measured gap."}, "notes": ["The least direct gap is taken within one spin.", "Spin–orbit coupling, which is left out, splits a partly filled f shell, and may change this gap markedly.", "Coordinates of k are in the reciprocal axes of the conventional cell.", "The remaining notes are on the crystal's structure and ground state.", "r²SCAN puts Eu's filled 4f levels too high, which narrows the gap of a compound of divalent Eu or closes it, and its volume can be 5% too small. It also binds trivalent Eu too weakly, by about 0.6 eV for each Eu atom beyond its usual error, in our test against measurement.", "r²SCAN can choose the wrong magnetic order, or give one to a crystal that really has none."], "caution": "The crystal's structure or ground state is in some doubt; see the notes after the results.", "values": {"band_gap_eV": 2.94, "gap_type": "indirect, but nearly direct", "valence_top_at": "Γ", "conduction_bottom_at": "zone-boundary point k = (0, 0, 1.5)", "least_direct_gap_eV": 2.95, "least_direct_gap_at": "Γ", "band_gap_with_spin_orbit_eV": null}, "structure": {"cell": {"a": 7.587, "c": 18.561}, "sites": [["La", "9d", 0.5, 0, 0.5], ["Eu", "3a", 0, 0, 0], ["Hf", "3b", 0, 0, 0.5], ["Hf", "9e", 0.5, 0, 0], ["O", "6c", 0, 0, 0.1212], ["O", "18h", 0.1372, 0.8628, 0.4436], ["O", "18h", 0.1379, 0.8621, 0.6933]], "relaxed_in": "r²SCAN", "starting_structure": "a guess, made by putting other elements into another crystal's structure, and relaxing or resizing it with learned potentials"}, "ground_state": {"method": "r²SCAN", "program": "dft", "energy_above_hull_meV_per_atom": 0, "band_gap_eV": 0.69, "band_gap_with_spin_orbit_eV": 0.69, "magnetic_order": "ferromagnetic", "kind_of_order_is_decided_in_this_method": false}, "notes_on_the_results": {"notes": ["Both edges belong to the majority spin.", "HSE06 with spin–orbit coupling isn't set up here for magnets. The change that the coupling makes in r²SCAN would leave a gap of 2.93 eV, but what it does to this partly filled shell there needn't hold in HSE06.", "The remaining notes are on the crystal's structure and ground state.", "Its Eu has a moment of about 6 μB, which marks it as trivalent, or nearly so. The real trivalent ion has no moment in its ground state, since its orbital moment, which is left out here, cancels its spin. r²SCAN also puts its one empty majority-spin 4f level at or just above the Fermi level, which closes any real gap or makes it far too narrow.", "The magnetic order is undecided, since the lowest states are too close to rank with confidence. The spins lie 7.6 Å or more apart and hardly couple, so they would be paramagnetic at all but the lowest temperatures.", "The gap depends on the order: in r²SCAN and on the same k-points, another state, with opposed spins and no net moment, has a gap that is 0.07 eV wider."]}, "run_times": {"this_property": ["HSE06 single point with band energies (22 atoms, 3×3×3 k-mesh, bands at 4 k-points, spin-polarised): 77 s on 16 vCPUs (Intel Xeon)."]}}